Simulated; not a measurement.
{"formula": "BiO(IO3)", "space_group": "Pca2_1", "property": "point defect", "of": {"defect": "Bi vacancy"}, "method": {"name": "r²SCAN+rVV10 supercell at one k-point, searched from several starting structures in PBEsol, corrected for its size, and set against HSE06's band edges", "program": "VASP 6.6.1, with our DFT code for the band edges and the permittivity, and pydefect 0.10.1 for the correction"}, "notes": ["Charges from +3 to −3 were calculated, in a supercell of 96 atoms whose images lie 11.4 Å apart. There, at one mean-value k-point, away from Γ, VASP relaxed 68 defect structures with PBEsol, and then, with r²SCAN+rVV10, the best at each charge that the defect held. A relaxation stops, often at its first step in the second functional, once it is predicted to gain under 4 meV more in the first or 8 meV in the second, and that gain is counted. One that runs out of steps may have up to 50 meV left. The size correction (after Kumagai and Oba) uses a static permittivity of 17 to 41 by axis.", "Each charge's spin was chosen at a k-point that splits degenerate levels, and in PBEsol unless another came close there, so a higher one may be the true one. Only the nearest neighbours are listed, so longer bonds may be left out. In such a compound of Bi, HSE06's gap may be too wide as well as too narrow, and the levels' depths err with it. The edges' error also passes into the formation energies of charged states, and of those with a shallow or localised carrier.", "The remaining notes are on the crystal's structure and ground state.", "Without spin–orbit coupling, a wide gap in r²SCAN+rVV10 of an oxide of Bi is typically within about 10% of the measured edge of absorption.", "With spin–orbit coupling a gap in r²SCAN+rVV10 is usually too narrow, so it needn't be nearer the real one than the gap without."], "caution": "Some of these results are doubtful; see the notes after them.", "structure": {"cell": {"a": 5.621, "b": 11.016, "c": 5.702}, "sites": [["Bi", "4a", 0.016, 0.1102, 0], ["I", "4a", 0.0021, 0.368, 0.4776], ["O", "4a", 0.1177, 0.2189, 0.3859], ["O", "4a", 0.1531, 0.7017, 0.227], ["O", "4a", 0.2398, 0.001, 0.7359], ["O", "4a", 0.2418, 0.4315, 0.1342]], "relaxed_in": "r²SCAN+rVV10", "starting_structure": "a measured one from the Crystallography Open Database"}, "values": {"host_band_gap_eV": 3.54, "stable_charges": [2, 1, -3], "transition_levels": [{"charges": "+2/+1", "above_valence_band_eV": 0.57, "below_conduction_band_eV": 2.98}, {"charges": "+1/-3", "above_valence_band_eV": 1.21, "below_conduction_band_eV": 2.33}], "formation_energy_with_fermi_level_at_valence_band_top_eV": {"+2": 1.92, "+1": 2.48, "0": 4.05, "-1": 5.55, "-3": 7.32}, "formation_energy_with_fermi_level_in_mid_gap_eV": 2.01, "growth_for_these_energies": {"chemical_potentials_from_elements_at_0_K_eV": {"Bi": -2.97}, "in_equilibrium_with": ["I₂ gas at 1000 K and 1 bar", "solid Bi₄O₇ from the Materials Project"]}, "unpaired_electrons": {"+2": 1, "+1": 2, "-3": 0}, "capture_of_a_carrier": {"charge_before": 1, "captures": "electron", "zero_phonon_line_eV": 1.98, "relaxation_energy_eV": 1.58, "mean_phonon_energy_meV": 74, "huang_rhys_factor": null, "classical_barrier_to_nonradiative_capture_eV": 0.02, "emission_peak_if_radiative_eV": null, "emission_width_at_300_K_eV": null}}, "ground_state": {"method": "r²SCAN+rVV10", "program": "our DFT code", "energy_above_hull_meV_per_atom": 0, "magnetic_order": "none"}, "notes_on_the_results": {"notes": ["Aligned by the mean electrostatic potential, HSE06's valence-band top lies 0.53 eV below r²SCAN+rVV10's, and its conduction-band bottom 0.27 eV above r²SCAN+rVV10's, whose gap is 2.74 eV with the supercell's settings. These values leave out spin–orbit coupling, which narrows the ground state's gap by 0.23 eV. Unless it is said below, a deep level stays put while those edges move, so its depth changes by that edge's shift.", "The level (+1/−3) takes more than one electron at once (negative U), and there the charge 0 lies 0.36 eV higher, −1 lies 0.65 eV higher and −2 lies 0.47 eV higher with its hole self-trapped (and its self-interaction taken out).", "At a charge of −3, its 7 nearest O (at first 2.27 to 2.76 Å away) move by up to 0.3 Å outwards. At a charge of +1, with two unpaired electrons and 95% of the atoms' spin on two O, one O atom nearby moves 1.3 Å towards the site, and then has 1 O at 1.22 Å, while one other O atom moves 0.8 Å towards the site. At a charge of +2, with one unpaired electron and 88% of the atoms' spin on three O, one O atom nearby moves 2.6 Å, into the empty site, and then has 2 O at 1.37 Å.", "At a charge of −1 it or the atoms near it can rearrange, but the best such structure that was found misses being stable by 0.65 eV where it comes nearest: one O atom nearby moves 1.4 Å, and then has 1 O at 1.48 Å.", "By these energies the crystal can't form from I₂ and O₂ at 1000 K and 1 bar (−1.06 eV for I and −1.10 eV for O), so the growth that needs the least of those gases is taken, whether or not it is the best.", "At a charge of +1 the defect can capture an electron from the conduction-band bottom, which frees 1.98 eV. The atoms then move, by 7.5 amu^½ Å in mass-weighted distance, and give 1.58 eV to phonons, so the emission peaks at 0.40 eV. Of that relaxation, 0.25 eV is the correction for the cell's size, mostly for the ions' polarisation beyond it. The motion and its forces are only those within the cell. By the forces that set off that motion, the phonons' mean energy is 74 meV, and so the Huang–Rhys factor is 21. That makes the band 0.80 eV wide at half its height in the cold, and 0.85 eV at 300 K. The two states' parabolas cross 0.02 eV up, which is the classical barrier to capture without light. Any error in HSE06's gap passes into these energies. This capture is at the level (+1/0), 1.57 eV above the valence-band top and 1.98 eV below the conduction-band bottom. That isn't among the levels above, since the state at a charge of 0 misses being stable by 0.36 eV where it comes nearest. In that state, with one unpaired electron and 90% of the atoms' spin on two O, one O atom nearby moves 1.4 Å, and then has 1 O at 1.36 Å. Stiff modes rule the phonons' mean energy, and far softer ones the atoms' motion, so that Huang–Rhys factor can't be trusted. By these energies so much of what the capture frees goes to phonons that it would hardly give light, so its peak and width are only for information. The electron is taken from its band's edge, though by this method it first traps itself in this crystal, by perhaps 0.24 eV, which would lower the zero-phonon line by as much. In our tests in GaN, this method's emission peaks were 0.15 to 0.9 eV too low.", "At a charge of −1 at least one starting structure didn't settle, or rearranged the whole cell, and is left out. At a charge of −1 or above, the vacancy's holes can bond the anions around it in many ways. So further starting structures brought those anions together, or moved one towards the empty site. The most promising new structures, if any, were also relaxed in r²SCAN+rVV10, and count where it finds them clearly lower. A still lower one isn't ruled out.", "These further numbers aren't settled. A state at a charge of +3 isn't counted, since this method can't put a further, loosely held hole on the same footing as the trapped first one. If it is counted, then by r²SCAN+rVV10's own states, at +3, +2, +1, 0, −1, −2 and −3, without the trapped one, (+3/+2) lies 0.23 eV above the valence-band top.", "With the Fermi level at the valence-band top, the formation energy is 6.59 eV at a charge of −2. By these runs that charge is never stable.", "With the Fermi level less than 1.10 eV below the conduction-band bottom its energy is below zero, so it would form until it had pushed the Fermi level back."], "on_the_method": {"known_error": "This sort of defect wasn't checked systematically, but donors' levels deeper than 0.1 eV were 0.4 eV from measured ones on average, and anion vacancies' 0.6 eV; formation energies were 0.5 eV off for Schottky and Frenkel pairs, nearly all in halides, and a like calculation of neutral oxygen vacancies was 0.8 eV off."}}, "run_times": {"this_property": ["Our DFT code, r²SCAN single point (24 atoms, 24 k-points): 15 s on 4 vCPUs (AMD EPYC).", "Our DFT code, r²SCAN single point (24 atoms, 120 k-points): 10 s on 16 vCPUs (AMD EPYC).", "Our DFT code, r²SCAN single point with band energies, 3 runs (24 atoms, 24 k-points): from 13 s (bands at 48 k-points) to 21 s (bands at 61 k-points) on 16 vCPUs, summing to 54 s.", "Our DFT code, HSE06 single point with band energies (24 atoms, 24 k-points, bands at 4 k-points): 2.8 min on 16 vCPUs (AMD EPYC).", "Our DFT code, r²SCAN single point with band energies (24 atoms, 75 k-points, bands at 4 k-points): 31 s on 4 vCPUs (AMD EPYC).", "Our DFT code, r²SCAN DFPT Γ-point phonons, permittivity and Born charges with their ground state (24 atoms, 24 k-points, further k-points of its own for the field's response): 1.8 min on 16 vCPUs (AMD EPYC).", "Our DFT code, r²SCAN DFPT Γ-point phonons with their ground state (24 atoms, 100 k-points): 3.3 min on 16 vCPUs (AMD EPYC).", "pydefect, finite-size charge corrections, 87 runs: 2 to 4 s each on 4 vCPUs, summing to 3.3 min.", "Its runs, timed or not, include those on the perfect crystal, and any on an element, but not those behind its hull of competing phases."]}}